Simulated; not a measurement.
{"formula": "NiPt2Se6", "space_group": "C2/m", "property": "orbital make-up of the electronic states", "method": {"name": "r²SCAN+rVV10, with Löwdin's projections of the states", "program": "our DFT code", "known_error": "In our tests on 61 crystals, our DFT code and VASP agreed within 0.05 eV on a centre and 1 point on a share nine times in ten, but another choice of orbitals often changes a share by 10 to 60% of itself, and typically moves a centre by 0.1 eV, or by 0.3 for an early metal's d and 0.7 for a metal's p."}, "notes": ["Our DFT code projects the states on free atoms' orbitals, made orthogonal by Löwdin's method, and our own script averages over energy, so counts and shares are approximate.", "A shell's centre is the mean energy of the middle 80% of its filled states, over all its element's atoms, and its marks are the means around their 10% and 90% points. Its count includes its share of the bonds, so a formally empty shell has one too.", "Energies are from the Fermi level, and states are counted down to −12 eV, or −17 for Se 4p. A shell may have gaps between its marks, so its centre is a mean and needn't be a level. Weight in a distant band can pull a mark far out, and the centre too.", "Densities of states are of both spins, and are converged to about 5%, except beside narrow peaks and in dips. Those at the Fermi level are averaged over about 0.1 eV, so beside a steep edge they take in its tail.", "The rest of the states lies in shells that aren't named, such as most elements' outer s, or in no orbital, as between the atoms. Most metals' empty p shells aren't projected on, so their neighbours' counts and shares take in part of that weight.", "These states are calculated without spin–orbit coupling, which would split Pt 5d and Se 4p."], "caution": "The crystal's structure or ground state is in some doubt; see the notes after the results.", "values": {"filled_shells": {"Ni 3d": {"electrons_per_atom": 8.6, "centre_eV": -3.07, "lower_mark_eV": -4.7, "upper_mark_eV": -1.9}, "Pt 5d": {"electrons_per_atom": 8.4, "centre_eV": -4.41, "lower_mark_eV": -6.2, "upper_mark_eV": -2.2}, "Se 4p": {"electrons_per_atom": 4.3, "centre_eV": -3.69, "lower_mark_eV": -6.4, "upper_mark_eV": -1.1}}, "states_at_the_fermi_level_per_eV_per_atom": 0.11, "mean_states_per_eV_per_atom_in_ranges_from_the_fermi_level": {"−1.5 to 0 eV": 0.38, "−0.3 to 0 eV": 0.09, "0 to 0.3 eV": 0.32, "0 to 1.5 eV": 0.55}, "shares_at_the_fermi_level_percent": {"Se 4p": 71, "Ni 3d": 14, "Pt 5d": 10, "the rest": 5}, "states_at_the_fermi_level_per_eV_per_atom_of_its_element": {"Ni 3d": 0.14, "Pt 5d": 0.049, "Se 4p": 0.12}}, "structure": {"cell": {"a": 11.581, "b": 3.628, "c": 10.14, "beta": 113.79}, "sites": [["Ni", "2a", 0, 0, 0], ["Pt", "4i", 0.3363, 0, 0.6705], ["Se", "4i", 0.0031, 0, 0.237], ["Se", "4i", 0.3259, 0, 0.4181], ["Se", "4i", 0.3514, 0, 0.923]], "relaxed_in": "r²SCAN+rVV10", "starting_structure": "a calculated one from the Alexandria database"}, "ground_state": {"method": "r²SCAN+rVV10", "program": "our DFT code", "energy_above_hull_meV_per_atom": 30, "magnetic_order": "none"}, "notes_on_the_results": {"notes": ["Within 1.5 eV of the Fermi level the density of states, per eV and atom and averaged over about 0.1 eV, is highest (0.82) at the lower end of that range. Within 1.5 eV of the Fermi level it is lowest (0.087) at −0.10 eV.", "The remaining notes are on the crystal's structure and ground state.", "The ground state's bands, in r²SCAN+rVV10, touch or overlap only slightly, and that functional can close a real gap.", "Spin–orbit coupling takes the ground state's density of states at the Fermi level from 0.11 to 0.14 per eV per atom."]}, "run_times": {"this_property": ["Our DFT code, r²SCAN+rVV10 single point with density of states (9 atoms, 11×11×11 k-mesh, 20×20×20 k-mesh for the density of states): 5.8 min on 16 vCPUs (AMD EPYC)."]}}